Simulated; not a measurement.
{"formula": "CaMg5Sn6", "space_group": "Immm", "property": "electric field gradients and quadrupole couplings", "method": {"name": "r²SCAN", "program": "dft", "known_error": "In our tests on 74 crystals, 83 quadrupole couplings of various elements lay typically 10% from the measured ones, and within 25% four times in five, though small ones can be far off."}, "notes": ["The gradients are for atoms at rest. Vzz is the tensor's principal value of largest size. A coupling is the size of eQVzz/h, for the isotope's tabulated quadrupole moment Q (Stone, IAEA, INDC(NDS)-0833, 2021). A site's number counts its element's sites in the structure's order.", "Spin–orbit coupling is left out, which can move the gradients at and beside Sn. In our tests it moved some heavy elements' by next to nothing, and Bi's in Bi₂Se₃ by over half.", "The remaining notes are on the crystal's structure and ground state.", "r²SCAN puts grey tin, the reference for Sn, about 0.1 eV per atom too far below white tin, the metal (against the real difference in Mehl et al., arXiv:2010.07168). So a metal's formation energy can be about 0.1 eV too high for each Sn atom, as our fit to measured intermetallics also finds, with a wide scatter. That changes its energy above the hull only where elemental Sn is a competing phase."], "caution": "Some of these results are doubtful; see the notes after them.", "structure": {"cell": {"a": 4.637, "b": 8.675, "c": 14.418}, "sites": [["Ca", "2a", 0, 0, 0], ["Mg", "2d", 0.5, 0, 0.5], ["Mg", "4i", 0, 0, 0.335], ["Mg", "4j", 0.5, 0, 0.1744], ["Sn", "4h", 0, 0.2394, 0.5], ["Sn", "8l", 0, 0.2535, 0.1685]], "relaxed_in": "r²SCAN", "starting_structure": "a calculated one from the Alexandria database"}, "values": {"sites": {"Ca": {"Vzz_1e21_V_per_m2": 0.24, "asymmetry": 0.85, "isotope": "43Ca", "quadrupole_coupling_size_MHz": 0.236, "highest_NQR_line_MHz": 0.047}, "Mg1": {"Vzz_1e21_V_per_m2": 0.37, "asymmetry": 0.83, "Vzz_axis": "along c", "isotope": "25Mg", "quadrupole_coupling_size_MHz": 1.76, "highest_NQR_line_MHz": 0.48}, "Mg2": {"Vzz_1e21_V_per_m2": 0.23, "asymmetry": 0.39, "Vzz_axis": "along c", "isotope": "25Mg", "quadrupole_coupling_size_MHz": 1.11, "highest_NQR_line_MHz": 0.322}, "Mg3": {"Vzz_1e21_V_per_m2": -0.09, "asymmetry": 0.68, "Vzz_axis": "along c", "isotope": "25Mg", "quadrupole_coupling_size_MHz": 0.431, "highest_NQR_line_MHz": 0.12}, "Sn1": {"Vzz_1e21_V_per_m2": -15.0, "asymmetry": 0.66}, "Sn2": {"Vzz_1e21_V_per_m2": -14.7, "asymmetry": 0.14}}}, "ground_state": {"method": "r²SCAN", "program": "dft", "energy_above_hull_meV_per_atom": 117, "magnetic_order": "none"}, "notes_on_the_results": {"notes": ["At Mg2, a coarser mesh of k-points changes the gradient by 11%.", "At Mg3, a coarser mesh of k-points changes the gradient by 33%.", "At Ca, Sn1 and Sn2, a coarser mesh of k-points may change the gradient by up to a quarter, or by 0.04 × 10²¹ V/m² where it is small.", "Where the asymmetry is near 1, Vzz's sign and axis say little.", "The remaining notes are on the crystal's structure and ground state.", "The crystal's relaxation began in space group C2/m with 12 atoms in the primitive cell, and ended within 0.03 Å of the higher symmetry of space group Immm."]}, "run_times": {"this_property": ["r²SCAN single point with electric field gradients, 2 runs (12 atoms): 15 s (324 k-points) and 34 s (768 k-points) on 16 vCPUs (AMD EPYC)."]}}